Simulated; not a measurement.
{"formula": "Si3N4", "space_group": "P31c", "property": "a dopant's or impurity's charge states, levels and formation energy", "of": {"defect": "interstitial Zn"}, "series": ["Guests between the atoms in Si3N4 (P31c)", "Zn between the atoms in different crystals"], "results": {"r²SCAN": {"method": {"name": "r²SCAN supercell at one k-point, searched from several starting structures in PBEsol, with more supplied afterwards, corrected for its size, and set against HSE06's band edges, with the energies of the states that are stable or nearly so from a larger supercell of 168 atoms", "program": "VASP 6.6.1 for the supercells and the alignment of the band edges, and our DFT code for the host's permittivities, gap in HSE06 and competing phases, with our own scripts for the search, the relaxations and the size correction", "known_error": "As it's run here, against 10 measured levels of interstitials (all in Si or Ge), this method was 0.08 eV off on average, or 7% of the gap (18% at worst), where guessing mid-gap is 27% off. Any that it didn't find in the gap (2) count as at its edge. That passed our mark. The tests of the method as it's run here weren't blind: the calculation, and our rules for which values count, were refined after results on those cases had been seen, though nothing was fitted to them. Formation energies were checked only for 8 interstitial 3d metals in Si, and were 0.43 eV (16%) from measured ones on average, and mostly too low.", "formation_energies": "They are VASP's, all lowered by 0.02 eV, which is our DFT code's difference from it on single points at a charge of +1, each with its own elements. That is because VASP's PAW files here are lighter. At a charge of −4 the shifted energy still lies about 0.15 eV above our DFT code's."}, "values": {"host_band_gap_in_HSE06_eV": 6.13, "stable_charges": [2, 1, 0, -3, -4], "further_charges_may_be_stable": true, "transition_levels": [{"charges": "+2/+1", "above_valence_band_eV": 2.75, "below_conduction_band_eV": 3.39}, {"charges": "+1/0", "above_valence_band_eV": 3.48, "below_conduction_band_eV": 2.65}, {"charges": "0/-3", "above_valence_band_eV": 5.23, "below_conduction_band_eV": 0.9}, {"charges": "-3/-4", "above_valence_band_eV": 5.41, "below_conduction_band_eV": 0.73}], "formation_energy_with_fermi_level_at_valence_band_top_eV": {"+2": -2.33, "+1": 0.42, "0": 3.9, "-1": 9.5, "-2": 14.43, "-3": 19.59, "-4": 25.0}, "formation_energy_with_fermi_level_in_mid_gap_eV": 3.48, "growth_for_these_energies": {"favours_the_defect": "most", "chemical_potentials_from_elements_at_0_K_eV": {"Zn": 0.0}, "in_equilibrium_with": ["elemental Zn"]}, "unpaired_electrons": {"+2": 0, "+1": 1, "0": 0, "-3": 1, "-4": 0}, "capture_of_a_carrier": {"charge_before": 2, "captures": "electron", "zero_phonon_line_eV": 3.39, "relaxation_energy_eV": 1.05, "mean_phonon_energy_meV": 64, "huang_rhys_factor": 16.6, "classical_barrier_to_nonradiative_capture_eV": 1.29, "emission_peak_if_radiative_eV": 2.33, "emission_width_at_300_K_eV": 0.66}}, "bader_charges": {"method": "Bader's partition of r²SCAN's density in our DFT code, on VASP's structures and spins, in units of e. They are usually much smaller than formal charges.", "by_the_cell's_charge": {"+2": {"guest": 1.21, "nearest_neighbours": [{"element": "N", "count": 4, "mean_charge": -2.33, "in_the_perfect_crystal": -2.41}]}, "+1": {"guest": 0.66, "nearest_neighbours": [{"element": "N", "count": 1, "mean_charge": -2.33, "in_the_perfect_crystal": -2.41}]}, "0": {"guest": 0.1, "nearest_neighbours": [{"element": "Si", "count": 3, "mean_charge": 3.19, "in_the_perfect_crystal": 3.21}, {"element": "N", "count": 7, "mean_charge": -2.41, "in_the_perfect_crystal": -2.41}]}, "−3": {"guest": 1.18, "nearest_neighbours": [{"element": "N", "count": 4, "mean_charge": -2.3, "in_the_perfect_crystal": -2.41}]}, "−4": {"guest": 1.17, "nearest_neighbours": [{"element": "N", "count": 4, "mean_charge": -2.3, "in_the_perfect_crystal": -2.41}]}}}, "second_code": {"method": "Our DFT code repeated the stable states in r²SCAN as single points on VASP's structures and spins, with its own PAW files and its own energies of the elements. It then searched each for a lower electronic state, with the spin free and the atoms held. The structures, the band edges, any change in a larger supercell and any hydrogen-like estimate are taken from the first calculation, so those aren't checked.", "levels_above_valence_band": {"(+2/+1)": {"VASP_eV": 2.75, "dft_eV": 2.78, "difference_as_percent_of_the_gap": 0.5}, "(+1/0)": {"VASP_eV": 3.48, "dft_eV": 3.5, "difference_as_percent_of_the_gap": 0.2}, "(0/−3)": {"VASP_eV": 5.23, "dft_eV": 5.19, "difference_as_percent_of_the_gap": -0.6}, "(−3/−4)": {"VASP_eV": 5.41, "dft_eV": 5.36, "difference_as_percent_of_the_gap": -0.7}}, "formation_energy_from_the_elements_in_mid_gap": {"VASP_eV": 3.51, "dft_eV": 3.48, "difference_as_percent": -0.7}, "search_by_charge": {"+2": "It found no state more than 0.05 eV lower.", "+1": "It found no state more than 0.05 eV lower.", "0": "It found no state more than 0.05 eV lower.", "−3": "It found no state more than 0.05 eV lower.", "−4": "It found no state more than 0.05 eV lower."}}, "g0w0": {"method": "Our DFT code ran G₀W₀ from r²SCAN, without spin–orbit coupling, on the host's own cell, with a k-mesh of 3×2×2, and on the defect's closed shells, with the supercell's 84 sites and one k-point. A closed shell's quasiparticle gives the level with the atoms held, and our own code corrects that for the cell's size, taking its charge as a point. VASP's energy of the relaxation that follows is added where an electron leaves, and subtracted where one arrives. A level that takes several electrons at once is the mean of its steps. These levels weren't converged in the cell's size or checked against measurements, and a d or f level can depend strongly on the functional from which G₀W₀ starts.", "host's_gap_eV": 6.94, "levels": {"(+2/+1)": {"r²SCAN's_level_as_percent_of_HSE06's_gap": 45, "G₀W₀'s_level_above_its_valence_band_eV": 3.04, "as_percent_of_its_gap": 44, "steps": [{"from_charge": 2, "to_charge": 1, "G₀W₀'s_level_with_the_atoms_held_eV": 4.11, "r²SCAN's_relaxation_energy_eV": 1.05, "change_in_a_larger_supercell_eV": -0.02}]}, "(+1/0)": {"r²SCAN's_level_as_percent_of_HSE06's_gap": 57, "G₀W₀'s_level_above_its_valence_band_eV": 3.73, "as_percent_of_its_gap": 54, "steps": [{"from_charge": 0, "to_charge": 1, "G₀W₀'s_level_with_the_atoms_held_eV": 2.84, "r²SCAN's_relaxation_energy_eV": 0.89}]}, "(0/−3)": {"r²SCAN's_level_as_percent_of_HSE06's_gap": 85, "G₀W₀'s_level_above_its_valence_band_eV": 5.7, "as_percent_of_its_gap": 82, "steps": [{"from_charge": 0, "to_charge": -1, "G₀W₀'s_level_with_the_atoms_held_eV": 6.93, "r²SCAN's_relaxation_energy_eV": 0.84, "change_in_a_larger_supercell_eV": 0.04}, {"from_charge": -2, "to_charge": -1, "G₀W₀'s_level_with_the_atoms_held_eV": 3.72, "r²SCAN's_relaxation_energy_eV": 1.72, "change_in_a_larger_supercell_eV": -0.27, "doubt": "The guest has a host atom's site at a charge of −2 but not at −1, so this relaxation energy includes that rearrangement."}, {"from_charge": -2, "to_charge": -3, "G₀W₀'s_level_with_the_atoms_held_eV": 6.98, "r²SCAN's_relaxation_energy_eV": 1.21, "change_in_a_larger_supercell_eV": 0.04}]}, "(−3/−4)": {"r²SCAN's_level_as_percent_of_HSE06's_gap": 88, "G₀W₀'s_level_above_its_valence_band_eV": 5.75, "as_percent_of_its_gap": 83, "steps": [{"from_charge": -4, "to_charge": -3, "G₀W₀'s_level_with_the_atoms_held_eV": 4.55, "r²SCAN's_relaxation_energy_eV": 1.19, "change_in_a_larger_supercell_eV": 0.01}]}}}}, "HSE06": {"method": {"name": "HSE06 supercell at one k-point, with the atoms relaxed from where r²SCAN left them after a search in PBEsol, and from the structures that were supplied afterwards, and corrected for its size, with r²SCAN's changes of energy in a larger supercell of 168 atoms", "program": "Our DFT code, after the semilocal runs in VASP 6.6.1, with our own scripts for the search, the relaxations and the size correction", "known_error": "As it's run here, against 9 measured levels of interstitials (all in Si or Ge), this method was 0.13 eV off on average, or 12% of the gap (28% at worst), where guessing mid-gap is 26% off. Any that it didn't find in the gap (2) count as at its edge. That missed our pass mark, since it lacked over a fifth of the levels. It gave no value for 1 more. The tests of the method as it's run here weren't blind: the calculation, and our rules for which values count, were refined after results on those cases had been seen, though nothing was fitted to them."}, "values": {"host_band_gap_eV": 6.13, "stable_charges": [2, 1, 0, -3, -4], "further_charges_may_be_stable": true, "transition_levels": [{"charges": "+2/+1", "above_valence_band_eV": 2.74, "below_conduction_band_eV": 3.39}, {"charges": "+1/0", "above_valence_band_eV": 3.44, "below_conduction_band_eV": 2.69}, {"charges": "0/-3", "above_valence_band_eV": 5.12, "below_conduction_band_eV": 1.01}, {"charges": "-3/-4", "above_valence_band_eV": 5.27, "below_conduction_band_eV": 0.86}], "capture_of_a_carrier": {"charge_before": 2, "captures": "electron", "zero_phonon_line_eV": 3.39, "relaxation_energy_eV": 1.05, "mean_phonon_energy_meV": 65, "huang_rhys_factor": 16.1, "classical_barrier_to_nonradiative_capture_eV": 1.31, "emission_peak_if_radiative_eV": 2.34, "emission_width_at_300_K_eV": 0.67}}}, "DD-RSH-CAM": {"method": {"name": "DD-RSH-CAM supercell at one k-point, with the atoms relaxed from where r²SCAN left them after a search in PBEsol, and from the structures that were supplied afterwards, and corrected for its size, with r²SCAN's changes of energy in a larger supercell of 168 atoms", "program": "Our DFT code, after the semilocal runs in VASP 6.6.1, with our own scripts for the search, the relaxations and the size correction", "known_error": "As it's run here, against 9 measured levels of interstitials (all in Si or Ge), this method was 0.23 eV off on average, or 20% of the gap (54% at worst), and mostly too high, where guessing mid-gap is 26% off. Any that it didn't find in the gap (2) count as at its edge. That missed our pass mark, since it lacked over a fifth of the levels. It gave no value for 1 more. The tests of the method as it's run here weren't blind: the calculation, and our rules for which values count, were refined after results on those cases had been seen, though nothing was fitted to them."}, "values": {"host_band_gap_eV": 7.26, "stable_charges": [2, 1, 0, -2, -3, -4], "further_charges_may_be_stable": true, "transition_levels": [{"charges": "+2/+1", "above_valence_band_eV": 3.54, "below_conduction_band_eV": 3.72}, {"charges": "+1/0", "above_valence_band_eV": 4.27, "below_conduction_band_eV": 2.99}, {"charges": "0/-2", "above_valence_band_eV": 5.76, "below_conduction_band_eV": 1.5}, {"charges": "-2/-3", "above_valence_band_eV": 5.78, "below_conduction_band_eV": 1.48}, {"charges": "-3/-4", "above_valence_band_eV": 6.04, "below_conduction_band_eV": 1.22}], "capture_of_a_carrier": {"charge_before": 2, "captures": "electron", "zero_phonon_line_eV": 3.72, "relaxation_energy_eV": 1.07, "mean_phonon_energy_meV": 68, "huang_rhys_factor": 15.8, "classical_barrier_to_nonradiative_capture_eV": 1.64, "emission_peak_if_radiative_eV": 2.65, "emission_width_at_300_K_eV": 0.68}}}}, "agreement": "The functionals r²SCAN, HSE06 and DD-RSH-CAM agree that this defect can turn positive (a donor level) or negative (an acceptor level), but not on its charges: in r²SCAN and HSE06 it is stable at a charge of +2, +1, 0, −3 and −4; in DD-RSH-CAM at +2, +1, 0, −2, −3 and −4. A level counts here however deep it is, and needn't dope the crystal. Further charges may be stable in each. Of the levels that can be compared, (−3/−4) differs most: r²SCAN, HSE06 and DD-RSH-CAM put it 88%, 86% and 83% of the way up their gaps, and differ by 5% of the gap. These results aren't independent: they share the structures that were supplied, the hybrids otherwise start from r²SCAN's structures and spins, or from each other's, and try no other charge, and r²SCAN takes HSE06's band edges.", "formation_energy_from_the_elements_in_mid_gap": {"about": "The guest comes from its element at 0 K, and any atom that it replaces returns to its own, so no compound limits their chemical potentials. The Fermi level is in the middle of HSE06's gap, and each method has its own lowest charge there. The elements have r²SCAN's structures and magnetic orders in each method, but for weak moments and moves worth under 0.05 eV, and any change that r²SCAN found in a larger supercell is added in each. Unless it's noted otherwise, the r²SCAN and rev-vdW-DF2 values are VASP's, shifted by our DFT code's difference from it on single points in r²SCAN. The HSE06 value comes from the same code and supercells as its levels, with no dispersion forces. The rev-vdW-DF2 value comes from single points in VASP on r²SCAN's structures and spins, at each charge within 0.5 eV of the lowest in r²SCAN. HSE06's and rev-vdW-DF2's formation energies haven't been checked against measurements.", "r²SCAN": {"program": "VASP, shifted towards our DFT code", "charge": 1, "energy_eV": 3.48}, "HSE06": {"program": "our DFT code", "charge": 1, "energy_eV": 3.56, "by_charge_with_fermi_level_at_valence_band_top_eV": {"+2": -2.25, "+1": 0.49, "0": 3.93, "−3": 19.3, "−4": 24.57}}, "rev-vdW-DF2": {"program": "VASP, shifted towards our DFT code", "charge": 1, "energy_eV": 3.22}, "agreement": {"on_the_sign": "they agree", "spread_eV": 0.34, "spread_as_percent_of_the_mean_size": 10}}, "explaining_quantities": {"about": "These are for the first supercell, and the charges that came out stable, except those whose energy is only an estimate. Each functional relaxes from the last one's structure, and stops once it's predicted to gain under 8 meV more (16 in r²SCAN, after its first step), so distances may be a few hundredths of an Å off its own minimum, or still the last one's. One k-point can split bonds that should be equal, by as much as 6% for a soft centre in a narrow gap, and so a splitting of that size doesn't show a real distortion. A guest's move off its site may be false too. Orbitals are Kohn–Sham ones at the supercell's one k-point, which misses the band edges, and count from that functional's own valence-band top with no correction for the cell's charge, so they aren't transition levels. The nearest atoms needn't all be bonded.", "host_band_edges_on_r²SCAN's_structure_with_the_mean_potentials_aligned": {"r²SCAN": {"valence_band_top_eV": 0.0, "conduction_band_bottom_eV": 5.33}, "HSE06": {"valence_band_top_eV": -0.71, "conduction_band_bottom_eV": 5.42}}, "host_static_permittivity_in_r²SCAN_principal_values": [7.6, 7.8, 7.8], "r²SCAN": {"moments_and_shares": "within VASP's atomic spheres", "by_charge": {"+2": {"no_atom_moved_in_this_functional": true, "nearest_atoms_Å": {"N": [2.13, 2.44, 2.46, 2.46, 2.61, 2.62, 2.63]}, "largest_move_of_a_host_atom_Å": 0.21, "the_cell's_moment_μB": 0, "highest_filled_orbital": {"eV": -0.18, "percent_on_the_guest": 0}, "lowest_empty_orbital": {"eV": 3.26, "percent_on_the_guest": 58}}, "+1": {"no_atom_moved_in_this_functional": true, "nearest_atoms_Å": {"N": [2.15, 2.66, 2.66, 2.66]}, "largest_move_of_a_host_atom_Å": 0.04, "the_cell's_moment_μB": 1, "moment_on_the_guest_μB": 0.4, "highest_filled_orbital": {"eV": 2.32, "percent_on_the_guest": 57}, "lowest_empty_orbital": {"eV": 3.36, "percent_on_the_guest": 60}}, "0": {"no_atom_moved_in_this_functional": true, "nearest_atoms_Å": {"N": [2.43, 2.73, 2.73, 2.74, 2.78, 2.78, 2.78, 3.04], "Si": [2.8, 2.8, 2.8]}, "largest_move_of_a_host_atom_Å": 0.14, "the_cell's_moment_μB": 0, "highest_filled_orbital": {"eV": 2.6, "percent_on_the_guest": 58}, "lowest_empty_orbital": {"eV": 5.36, "percent_on_the_guest": 14}}, "-3": {"nearest_atoms_Å": {"N": [1.89, 1.91, 1.92, 2.07]}, "largest_move_of_a_host_atom_Å": 2.88, "the_cell's_moment_μB": 1, "moment_on_the_guest_μB": 0.01, "highest_filled_orbital": {"eV": 3.04, "percent_on_the_guest": 2}, "lowest_empty_orbital": {"eV": 4.44, "percent_on_the_guest": 2}}, "-4": {"nearest_atoms_Å": {"N": [1.88, 1.91, 1.92, 2.07]}, "largest_move_of_a_host_atom_Å": 2.79, "the_cell's_moment_μB": 0, "highest_filled_orbital": {"eV": 2.56, "percent_on_the_guest": 2}, "lowest_empty_orbital": {"eV": 5.49, "percent_on_the_guest": 1}}}}, "HSE06": {"moments_and_shares": "Hirshfeld's and Voronoi's, in our DFT code", "by_charge": {"+2": {"no_atom_moved_in_this_functional": true, "nearest_atoms_Å": {"N": [2.14, 2.44, 2.46, 2.46, 2.61, 2.62, 2.64]}, "largest_move_of_a_host_atom_Å": 0.21, "the_cell's_moment_μB": 0, "highest_filled_orbital": {"eV": -0.18, "percent_on_the_guest": 0}, "lowest_empty_orbital": {"eV": 4.25, "percent_on_the_guest": 43}}, "+1": {"nearest_atoms_Å": {"N": [2.15, 2.66, 2.67, 2.67]}, "largest_move_of_a_host_atom_Å": 0.05, "the_cell's_moment_μB": 1, "moment_on_the_guest_μB": 0.47, "highest_filled_orbital": {"eV": 2.7, "percent_on_the_guest": 47}, "lowest_empty_orbital": {"eV": 4.32, "percent_on_the_guest": 47}}, "0": {"nearest_atoms_Å": {"N": [2.42, 2.74, 2.74, 2.74, 2.78, 2.78, 2.78], "Si": [2.81, 2.81, 2.81]}, "largest_move_of_a_host_atom_Å": 0.15, "the_cell's_moment_μB": 0, "highest_filled_orbital": {"eV": 3.04, "percent_on_the_guest": 48}, "lowest_empty_orbital": {"eV": 6.2, "percent_on_the_guest": 6}}, "-3": {"nearest_atoms_Å": {"N": [1.9, 1.91, 1.92, 2.07]}, "largest_move_of_a_host_atom_Å": 2.89, "the_cell's_moment_μB": 1, "moment_on_the_guest_μB": 0.02, "highest_filled_orbital": {"eV": 3.38, "percent_on_the_guest": 1}, "lowest_empty_orbital": {"eV": 5.22, "percent_on_the_guest": 1}}, "-4": {"nearest_atoms_Å": {"N": [1.89, 1.91, 1.92, 2.07]}, "largest_move_of_a_host_atom_Å": 2.8, "the_cell's_moment_μB": 0, "highest_filled_orbital": {"eV": 2.77, "percent_on_the_guest": 1}, "lowest_empty_orbital": {"eV": 6.31, "percent_on_the_guest": 0}}}}, "DD-RSH-CAM": {"moments_and_shares": "Hirshfeld's and Voronoi's, in our DFT code", "by_charge": {"+2": {"nearest_atoms_Å": {"N": [2.15, 2.44, 2.46, 2.46, 2.62, 2.63, 2.64]}, "largest_move_of_a_host_atom_Å": 0.22, "the_cell's_moment_μB": 0, "highest_filled_orbital": {"eV": -0.17, "percent_on_the_guest": 0}, "lowest_empty_orbital": {"eV": 5.47, "percent_on_the_guest": 43}}, "+1": {"nearest_atoms_Å": {"N": [2.15, 2.67, 2.67, 2.67]}, "largest_move_of_a_host_atom_Å": 0.05, "the_cell's_moment_μB": 1, "moment_on_the_guest_μB": 0.47, "highest_filled_orbital": {"eV": 3.09, "percent_on_the_guest": 48}, "lowest_empty_orbital": {"eV": 5.56, "percent_on_the_guest": 47}}, "0": {"nearest_atoms_Å": {"N": [2.42, 2.75, 2.75, 2.75, 2.78, 2.78, 2.78], "Si": [2.82, 2.82, 2.82]}, "largest_move_of_a_host_atom_Å": 0.14, "the_cell's_moment_μB": 0, "highest_filled_orbital": {"eV": 3.5, "percent_on_the_guest": 48}, "lowest_empty_orbital": {"eV": 7.34, "percent_on_the_guest": 6}}, "-2": {"nearest_atoms_Å": {"N": [1.91, 1.93, 1.93, 2.12]}, "largest_move_of_a_host_atom_Å": 3.0, "the_cell's_moment_μB": 0, "highest_filled_orbital": {"eV": 3.18, "percent_on_the_guest": 0}, "lowest_empty_orbital": {"eV": 6.53, "percent_on_the_guest": 1}}, "-3": {"nearest_atoms_Å": {"N": [1.91, 1.93, 1.93, 2.07]}, "largest_move_of_a_host_atom_Å": 2.88, "the_cell's_moment_μB": 1, "moment_on_the_guest_μB": 0.02, "highest_filled_orbital": {"eV": 3.61, "percent_on_the_guest": 1}, "lowest_empty_orbital": {"eV": 6.36, "percent_on_the_guest": 1}}, "-4": {"nearest_atoms_Å": {"N": [1.9, 1.92, 1.93, 2.07]}, "largest_move_of_a_host_atom_Å": 2.79, "the_cell's_moment_μB": 0, "highest_filled_orbital": {"eV": 3.02, "percent_on_the_guest": 1}, "lowest_empty_orbital": {"eV": 7.43, "percent_on_the_guest": 0}}}}}, "structure": {"host": {"relaxed_in": "r²SCAN", "relaxed_by": "our DFT code", "cell": {"a": 7.753, "c": 5.62}, "sites": [["Si", "6c", 0.082, 0.5124, 0], ["Si", "6c", 0.0863, 0.8328, 0.2922], ["N", "2a", 0, 0, 0.2929], ["N", "2b", "1/3", "2/3", 0.9444], ["N", "6c", 0.0034, 0.6852, 0.0387], ["N", "6c", 0.0456, 0.3902, 0.2727]], "starting_structure": "a calculated one from the Materials Project"}, "defect_in_r²SCAN": {"supercell_vectors_Å": [[3.876, -6.714, 5.62], [-7.753, 0.0, 5.62], [-3.876, -6.714, -5.62]], "the_16_nearest_atoms_from_the_guest_by_charge_Å": {"+2": [["N", 0.0, 0.01, 2.13], ["N", -1.08, -1.72, -1.36], ["N", 2.04, -0.06, -1.37], ["N", -0.95, 1.81, -1.36], ["N", 1.24, -2.3, 0.09], ["N", -2.61, 0.1, 0.09], ["N", 1.39, 2.23, 0.09], ["Si", -2.35, -1.62, -0.14], ["Si", 2.59, -1.21, -0.14], ["Si", -0.23, 2.86, -0.14], ["N", -1.69, -2.16, 1.38], ["N", 2.73, -0.37, 1.38], ["N", -1.03, 2.57, 1.38], ["Si", 0.35, -2.78, -1.32], ["Si", -2.58, 1.11, -1.32], ["Si", 2.25, 1.7, -1.32]], "+1": [["N", 0.0, 0.0, 2.15], ["N", 1.24, -2.35, -0.11], ["N", 1.41, 2.25, -0.11], ["N", -2.66, 0.1, -0.11], ["N", 2.22, -0.07, -1.61], ["N", -1.17, -1.89, -1.61], ["N", -1.05, 1.96, -1.61], ["Si", 2.56, -1.21, -0.33], ["Si", -2.33, -1.61, -0.33], ["Si", -0.23, 2.83, -0.33], ["N", 2.71, -0.38, 1.21], ["N", -1.69, -2.16, 1.21], ["N", -1.03, 2.54, 1.21], ["Si", -1.38, -1.05, 2.51], ["Si", 1.6, -0.67, 2.51], ["Si", -0.22, 1.72, 2.51]], "0": [["N", 0.0, 0.0, 2.43], ["N", 1.46, 2.31, -0.01], ["N", 1.27, -2.42, -0.01], ["N", -2.73, 0.11, -0.01], ["N", 2.32, -0.07, -1.53], ["N", -1.1, 2.04, -1.53], ["N", -1.22, -1.97, -1.53], ["Si", 2.52, -1.2, -0.21], ["Si", -0.22, 2.78, -0.21], ["Si", -2.3, -1.58, -0.21], ["N", 2.71, -0.38, 1.34], ["N", -1.69, -2.15, 1.33], ["N", -1.02, 2.54, 1.34], ["Si", -2.59, 1.14, -1.39], ["Si", 0.31, -2.81, -1.39], ["Si", 2.28, 1.67, -1.39]], "-3": [["N", 1.13, -0.4, -1.46], ["N", 0.55, -0.64, 1.71], ["N", -0.63, 1.8, 0.17], ["N", -1.89, -0.75, -0.41], ["Si", 0.55, -2.3, 1.64], ["N", -0.26, -2.87, 0.18], ["Si", 0.75, 0.46, -2.85], ["Si", 0.82, 0.59, 2.81], ["Si", -1.43, 2.09, 1.59], ["Si", -0.44, 2.71, -1.2], ["Si", -1.83, -0.77, -2.26], ["Si", 2.53, -1.26, -1.25], ["Si", -1.93, -2.43, 0.01], ["Si", -3.13, 0.36, 0.03], ["N", -0.43, 1.78, -2.68], ["N", -2.9, 1.14, 1.55]], "-4": [["N", 1.17, -0.42, -1.42], ["N", 0.52, -0.67, 1.71], ["N", -0.68, 1.79, 0.13], ["N", -1.88, -0.77, -0.43], ["Si", 0.45, 0.27, -2.79], ["Si", 0.52, -2.32, 1.6], ["N", -0.28, -2.9, 0.13], ["Si", 0.8, 0.58, 2.78], ["Si", -1.72, -0.73, -2.31], ["Si", -1.48, 2.05, 1.56], ["Si", -0.47, 2.71, -1.23], ["Si", 2.54, -1.3, -1.28], ["Si", -1.95, -2.45, -0.04], ["Si", -3.14, 0.32, -0.01], ["N", -0.44, 1.87, -2.73], ["N", -0.56, 1.65, 2.97]]}}}, "notes": {"on all the methods": ["Charges from +2 to −4 were calculated, in a supercell of 84 atoms whose images lie 9.6 Å apart. There, at one mean-value k-point, away from Γ, VASP relaxed 124 defect structures with PBEsol, and then, with r²SCAN, the best at each charge that the defect held. A relaxation stops, often at its first step in the second functional, once it is predicted to gain under 4 meV more in the first or 8 meV in the second (16 after its first step), and that gain is counted. One that runs out of steps may have up to 50 meV left. The size correction (after Kumagai and Oba) uses a static permittivity of 7.6 to 7.8 by axis. Of the structures in PBEsol, 76 began from random places, at charges of +2, +1, 0, −1, −2, −3 and −4. Where PBEsol left other forms near the best there, the lowest few were relaxed in r²SCAN too. Last, nine in PBEsol began from the best structure of a nearby charge. That stage, with its finds carried to nearby charges, lowered the first supercell's own state by 0.93 eV at −3 and 0.91 eV at −4. Since the first supercell's size can decide between close structures, one more of them, at a charge of −4, was relaxed in r²SCAN in a larger one too. So was one that came of relaxing a winner's structure at a nearby charge in the first supercell, at a charge of −2. For the charge −4 such a structure lies 0.37 eV (6% of HSE06's gap) below the earlier choice there, and 0.43 eV below it in the first supercell. It takes that one's place in both cells. Unless it was supplied later, a structure that was replaced didn't go on to the hybrids, in which it could be the lower. After all that, three more structures were supplied, since other runs of ours suggested a lower state or a further stable charge. At −2, −3 and −4 there were three that we had reached by relaxations, at this charge or others, from a starting structure with the guest in a host atom's place and that atom beside it. Each was relaxed in r²SCAN in the first supercell and, if it was sound there, in the larger one, which decides. That lowered r²SCAN's own state by 0.53 eV at −2, 0.80 eV at −3 and 1.20 eV at −4. Each form that we had reached so was also tried in PBEsol at any nearby charge where it seemed promising, and only the best were supplied.", "But for what was supplied, only its likeliest places and some random ones were calculated, so a lower one may have been missed.", "A guest that takes a host atom's site, and leaves that atom between the others, can count as this defect too, but the search often misses such forms. The values aren't compared with those of the two as separate defects, which may cost less.", "Only the nearest neighbours are listed, so longer bonds may be left out.", "Every value leaves out spin–orbit coupling, which in r²SCAN hardly changes the host's gap.", "The host was relaxed with its symmetry kept. On a coarser k-mesh that both codes took, VASP's gap with the supercell's PAW files differs from our DFT code's in HSE06 by +0.006 eV (+0.1%), and in DD-RSH-CAM by +0.043 eV (+0.6%). The conduction-band bottom is set by our DFT code's gap, so depths below it from VASP's cells would change by as much against VASP's own.", "DD-RSH-CAM's share of exact exchange comes from the electronic permittivity in r²SCAN, and wasn't made self-consistent. Fitted to the screening in the random-phase approximation on r²SCAN's bands, its inverse range is 1.46 Å⁻¹.", "The search can still miss a lower structure. In 91 settled defects of a random sample, twelve further random starting structures at each charge that they held lowered the least energy at some Fermi level by over 0.1 eV in 11, in r²SCAN's first supercell. The median of those falls was 0.4 eV (17% of the gap), and the largest 1.9 eV. Counting unstable charges too, 27 of 424 states fell by over 0.1 eV. This record's values include no such further random structures.", "To scale any error here, 0.1 eV is 1.6% of this crystal's gap in HSE06. The tests and other runs of ours that the methods' notes cite mostly used earlier builds of the programs."], "on r²SCAN": ["Aligned by the mean electrostatic potential, HSE06's valence-band top lies 0.71 eV below r²SCAN's, and its conduction-band bottom 0.09 eV above r²SCAN's, whose gap is 5.33 eV with the supercell's settings. Unless it is said below, a deep level stays put while those edges move, so its depth changes by that edge's shift.", "With r²SCAN, VASP also relaxed the states that are stable or nearly so in a larger supercell, of 168 atoms whose images lie 13.4 Å apart, and corrected them likewise. That changed their energies by +0.02 eV at +2, 0.00 eV at +1, 0.00 eV at 0, +0.03 eV at −1, −0.24 eV at −2, −0.20 eV at −3 and −0.19 eV at −4. The results include those changes, while the structures and the relaxation that follows a capture are the first cell's. Any other charge takes the change of the nearest one that was repeated, or of that one's earlier structure where the larger cell chose another. Counting from the valence-band top, and with the structures that the larger cell chose, the first cell alone gave (+2/+1) at 2.77 eV; (+1/0) at 3.49 eV; (0/−3) at 5.30 eV; (−3/−4) at 5.40 eV.", "The level (0/−3) takes more than one electron at once (negative U), and there the charge −1 lies 0.37 eV higher and −2 lies 0.07 eV higher.", "At a charge of +2, it has 4 N at 2.13 to 2.46 Å. At a charge of +1, with one unpaired electron and 60% of the atoms' spin on one Zn, it has 1 N at 2.15 Å. At a charge of 0, it has 7 N at 2.43 to 2.78 Å and 3 Si at 2.80 Å. At a charge of −3, with one unpaired electron and 48% of the atoms' spin on one Si, it has 4 N at 1.89 to 2.07 Å, and one Si atom has moved 2.9 Å away from it. At a charge of −4, it has 4 N at 1.88 to 2.07 Å, and one Si atom has moved 2.8 Å away from it.", "At a charge of +2 the defect can capture an electron from the conduction-band bottom, which frees 3.39 eV. The atoms then move, by 2.2 amu^½ Å in mass-weighted distance, and give 1.05 eV to phonons, so the emission peaks at 2.33 eV. Of that relaxation, 0.22 eV is the correction for the cell's size, mostly for the ions' polarisation beyond it. The motion and its forces are only those within the cell. By the forces that set off that motion, the phonons' mean energy is 64 meV, and so the Huang–Rhys factor is 17. That makes the band 0.61 eV wide at half its height in the cold, and 0.66 eV at 300 K. The two states' parabolas cross 1.3 eV up, which is the classical barrier to capture without light. Any error in HSE06's gap passes into these energies. Stiff modes rule the phonons' mean energy, so the Huang–Rhys factor is a lower bound. The electron is taken from its band's edge, though by this method it first traps itself in this crystal, by 0.35 eV, which would lower the zero-phonon line by as much. In our tests of an earlier version of this method in GaN, emission peaks were 0.15 to 0.9 eV too low, or 4 to 26% of its gap.", "The study stops at a charge of −4, though the defect may have room for more electrons. So a level may be missing, and the formation energy too high where the Fermi level is high.", "With the Fermi level less than 1.16 eV above the valence-band top its energy is below zero, so it would form until it had pushed the Fermi level back.", "The size correction reaches 2.8 eV in the first supercell, so the energy at a charge of −3 and −4 is less sure. HSE06 often makes so wide a gap too narrow, by a few tenths of an eV or, in the widest, by over 2 eV, so levels may lie further from one edge or both than is given, and one just inside the true gap may be missed. The edges' error also passes into the formation energies of charged states, and of those with a shallow or localised carrier.", "The chemical potentials rest on energies at 0 K in r²SCAN, by our DFT code, of the elements, the host and any competing phases, each relaxed within its symmetry and searched for lower magnetic states in small cells. Those phases were picked from lists of known and predicted crystals by earlier calculations and learned potentials' estimates, so one may have been missed. Unmeasured cells that seem to be only the host with a little of the guest weren't counted.", "At a charge of −3 and −4 it has in effect taken one Si's site in the first supercell, so the atom without a site is the host's."], "on HSE06": ["Our DFT code then relaxed the perfect cell and ten of the defect's structures in HSE06, on the same lattice. The perfect cell's atoms moved by up to 0.01 Å, which gained 0.01 eV, and the defect's structures were given the same moves beforehand. The valence-band top and the gap of 6.13 eV are HSE06's by our DFT code for the crystal's own cell, whose atoms were relaxed likewise, but on a k-mesh and with its symmetry kept. That hardly changed the gap.", "At each structure's end our DFT code searched for a lower electronic state, with the net spin free. The atoms were held in that search, so it can miss a state that is lower only once they have moved. For the states that count it found none more than 0.03 eV lower.", "Last, this hybrid relaxed the defect straight from each supplied structure. At −2, −3 and −4 that gave the state that counts, whose gain on relaxing is from there.", "With r²SCAN, VASP also relaxed the states that are stable or nearly so in a larger supercell, of 168 atoms whose images lie 13.4 Å apart, and corrected them likewise. That changed their energies by +0.02 eV at +2, 0.00 eV at +1, 0.00 eV at 0, +0.03 eV at −1, −0.24 eV at −2, −0.20 eV at −3 and −0.19 eV at −4. HSE06 wasn't run in that cell, and its energies at those charges are given the same changes. Any other charge takes the change of the nearest one that was repeated, or of that one's earlier structure where the larger cell chose another.", "As the Fermi level rises through the gap, the defect's charge goes from +2 to +1, then 0, then −3, then −4. (+2/+1) lies 2.74 eV above the valence-band top and 3.39 eV below the conduction-band bottom. (+1/0) lies 3.44 eV above the valence-band top and 2.69 eV below the conduction-band bottom. (0/−3) lies 5.12 eV above the valence-band top and 1.01 eV below the conduction-band bottom. It takes more than one electron at once (negative U), and there the charge −1 lies 0.49 eV higher and −2 lies 0.03 eV higher. (−3/−4) lies 5.27 eV above the valence-band top and 0.86 eV below the conduction-band bottom.", "Counting from the valence-band top, the study from r²SCAN's energies, in the same gap, has (+2/+1) at 2.74 eV; (+1/0) at 3.48 eV; (0/−3) at 5.23 eV; (−3/−4) at 5.41 eV.", "At a charge of +2, it has 4 N at 2.14 to 2.46 Å. At a charge of +1, with one unpaired electron and 47% of the atoms' spin on one Zn, it has 1 N at 2.15 Å. At a charge of 0, it has 7 N at 2.42 to 2.78 Å and 3 Si at 2.81 Å. At a charge of −3, with one unpaired electron and 42% of the atoms' spin on one Si, it has 4 N at 1.90 to 2.07 Å, and one Si atom has moved 2.9 Å away from it. At a charge of −4, it has 4 N at 1.89 to 2.07 Å, and one Si atom has moved 2.8 Å away from it.", "The defect's own relaxation in HSE06 gained 0.00 eV at +2, 0.00 eV at +1, 0.01 eV at 0, 0.01 eV at −1, 0.01 eV at −2, 0.01 eV at −3 and 0.01 eV at −4.", "At a charge of +2 the defect can capture an electron from the conduction-band bottom, which frees 3.39 eV. The atoms then move, by 2.3 amu^½ Å in mass-weighted distance, and give 1.05 eV to phonons, so the emission peaks at 2.34 eV. Of that relaxation, 0.22 eV is the correction for the cell's size, mostly for the ions' polarisation beyond it. The motion and its forces are only those within the cell. By the forces that set off that motion, the phonons' mean energy is 65 meV, and so the Huang–Rhys factor is 16. That makes the band 0.61 eV wide at half its height in the cold, and 0.67 eV at 300 K. The two states' parabolas cross 1.3 eV up, which is the classical barrier to capture without light. Any error in HSE06's gap passes into these energies. Stiff modes rule the phonons' mean energy, so the Huang–Rhys factor is a lower bound. This hybrid's light, as it's calculated here, wasn't checked against measurement.", "The study stops at a charge of −4, though the defect may have room for more electrons. So a level may be missing where the Fermi level is high.", "HSE06 often makes so wide a gap too narrow, by a few tenths of an eV or, in the widest, by over 2 eV, so levels may lie further from one edge or both than is given, and one just inside the true gap may be missed.", "At a charge of −3 and −4 it has in effect taken one Si's site in the first supercell, so the atom without a site is the host's."], "on DD-RSH-CAM": ["Our DFT code then relaxed the perfect cell and ten of the defect's structures in DD-RSH-CAM, on the same lattice. The perfect cell's atoms moved by up to 0.02 Å, which gained 0.04 eV, and the defect's structures were given the same moves beforehand. The valence-band top and the gap of 7.26 eV are DD-RSH-CAM's by our DFT code for the crystal's own cell, whose atoms were relaxed likewise, but on a k-mesh and with its symmetry kept. That widened the gap by 0.02 eV. DD-RSH-CAM's share of exact exchange falls from 100% at short range to 25% at long range, which is the inverse of the crystal's electronic permittivity, and is half way between at 0.3 Å.", "At each structure's end our DFT code searched for a lower electronic state, with the net spin free. The atoms were held in that search, so it can miss a state that is lower only once they have moved. For the states that count it found none more than 0.03 eV lower.", "Last, this hybrid relaxed the defect straight from each supplied structure. At −2, −3 and −4 that gave the state that counts, whose gain on relaxing is from there.", "With r²SCAN, VASP also relaxed the states that are stable or nearly so in a larger supercell, of 168 atoms whose images lie 13.4 Å apart, and corrected them likewise. That changed their energies by +0.02 eV at +2, 0.00 eV at +1, 0.00 eV at 0, +0.03 eV at −1, −0.24 eV at −2, −0.20 eV at −3 and −0.19 eV at −4. DD-RSH-CAM wasn't run in that cell, and its energies at those charges are given the same changes. Any other charge takes the change of the nearest one that was repeated, or of that one's earlier structure where the larger cell chose another.", "As the Fermi level rises through the gap, the defect's charge goes from +2 to +1, then 0, then −2, then −3, then −4. (+2/+1) lies 3.54 eV above the valence-band top and 3.72 eV below the conduction-band bottom. (+1/0) lies 4.27 eV above the valence-band top and 2.99 eV below the conduction-band bottom. (0/−2) lies 5.76 eV above the valence-band top and 1.50 eV below the conduction-band bottom. It takes more than one electron at once (negative U), and there the charge −1 lies 0.63 eV higher. (−2/−3) lies 5.78 eV above the valence-band top and 1.48 eV below the conduction-band bottom. (−3/−4) lies 6.04 eV above the valence-band top and 1.22 eV below the conduction-band bottom.", "Counting from the valence-band top, the study from r²SCAN's energies, in HSE06's gap of 6.1 eV, has (+2/+1) at 2.74 eV; (+1/0) at 3.48 eV; (0/−3) at 5.23 eV; (−3/−4) at 5.41 eV. That puts (+2/+1) 3.39 eV, (+1/0) 2.65 eV, (0/−3) 0.90 eV and (−3/−4) 0.73 eV below HSE06's conduction-band bottom.", "At a charge of +2, it has 5 N at 2.15 to 2.62 Å. At a charge of +1, with one unpaired electron and 47% of the atoms' spin on one Zn, it has 1 N at 2.15 Å. At a charge of 0, it has 7 N at 2.42 to 2.78 Å and 3 Si at 2.82 Å. At a charge of −2, it has 4 N at 1.91 to 2.12 Å, and one Si atom has moved 3.0 Å away from it. At a charge of −3, with one unpaired electron and 43% of the atoms' spin on one Si, it has 4 N at 1.91 to 2.07 Å, and one Si atom has moved 2.9 Å away from it.", "The defect's own relaxation in DD-RSH-CAM gained 0.01 eV at +2, 0.01 eV at +1, 0.01 eV at 0, 0.02 eV at −1, 0.03 eV at −2, 0.02 eV at −3 and 0.03 eV at −4.", "At a charge of +2 the defect can capture an electron from the conduction-band bottom, which frees 3.72 eV. The atoms then move, by 2.3 amu^½ Å in mass-weighted distance, and give 1.07 eV to phonons, so the emission peaks at 2.65 eV. Of that relaxation, 0.22 eV is the correction for the cell's size, mostly for the ions' polarisation beyond it. The motion and its forces are only those within the cell. By the forces that set off that motion, the phonons' mean energy is 68 meV, and so the Huang–Rhys factor is 16. That makes the band 0.64 eV wide at half its height in the cold, and 0.68 eV at 300 K. The two states' parabolas cross 1.6 eV up, which is the classical barrier to capture without light. Any error in DD-RSH-CAM's gap passes into these energies. Stiff modes rule the phonons' mean energy, so the Huang–Rhys factor is a lower bound. This hybrid's light, as it's calculated here, wasn't checked against measurement.", "The study stops at a charge of −4, though the defect may have room for more electrons. So a level may be missing where the Fermi level is high.", "At a charge of −2, −3 and −4 it has in effect taken one Si's site in the first supercell, so the atom without a site is the host's."]}, "run_times": ["HSE06 single point, with a search for lower states, in our DFT code, 2 runs (84 to 85 atoms): 182 to 470 s each on 8 vCPUs (AMD EPYC, Intel Xeon).", "HSE06 relaxation, with a search for lower states, in our DFT code, 8 runs (84 to 85 atoms): 106 to 619 s each on 8 vCPUs (AMD EPYC, Intel Xeon).", "HSE06 band edges of the host in our DFT code (28 atoms): 16 s on 16 vCPUs (AMD EPYC).", "HSE06 relaxation of the host's own cell in our DFT code (28 atoms): 45 s on 8 vCPUs (AMD EPYC).", "HSE06 band edges of the host in our DFT code (28 atoms): 135 s on 8 vCPUs (Intel Xeon).", "DD-RSH-CAM single point, with a search for lower states, in our DFT code, 2 runs (84 to 85 atoms): 237 to 826 s each on 8 vCPUs (AMD EPYC, Intel Xeon).", "DD-RSH-CAM relaxation, with a search for lower states, in our DFT code, 8 runs (84 to 85 atoms): 117 to 2,232 s each on 8 vCPUs (AMD EPYC, Intel Xeon).", "DD-RSH-CAM band edges of the host in our DFT code (28 atoms): 34 s on 16 vCPUs (AMD EPYC).", "DD-RSH-CAM relaxation of the host's own cell in our DFT code (28 atoms): 90 s on 8 vCPUs (AMD EPYC).", "DD-RSH-CAM band edges of the host in our DFT code (28 atoms): 92 s on 8 vCPUs (AMD EPYC).", "HSE06 relaxation, with a search for lower states, in our DFT code, 3 runs (85 atoms): 12 to 18 s each on one H100.", "DD-RSH-CAM relaxation, with a search for lower states, in our DFT code, 3 runs (85 atoms): 20 to 23 s each on one H100.", "HSE06 single point of a reference in our DFT code (2 atoms): 49 s on 8 vCPUs (AMD EPYC).", "r²SCAN single point, with a search for lower states, in our DFT code, 6 runs (84 to 85 atoms): 33 to 172 s each on 8 vCPUs (AMD EPYC, Intel Xeon).", "r²SCAN single point of a reference in our DFT code (2 atoms): 8 s on 8 vCPUs (AMD EPYC).", "G₀W₀ of the host in our DFT code (28 atoms): 11 s on 16 vCPUs (AMD EPYC).", "G₀W₀ of a doped supercell in our DFT code, 4 runs (85 atoms): 79 to 224 s each on 16 vCPUs (AMD EPYC, AMD EPYC 9755, Intel Xeon, Intel Xeon Platinum 8375C)."]}